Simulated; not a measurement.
{"formula": "SiO2", "space_group": "Ama2", "property": "band gap", "method": {"name": "HSE06, without phonons or spin–orbit coupling, but for the values that name the coupling", "program": "dft"}, "caution": "The crystal's structure or ground state is in some doubt; see the notes after the results.", "structure": {"cell": {"a": 8.293, "b": 8.794, "c": 4.978}, "sites": [["Si", "8c", 0.0627, 0.1645, 0], ["O", "4a", 0, 0, 0.0984], ["O", "4b", 0.25, 0.1572, 0.9154], ["O", "8c", 0.042, 0.2838, 0.2431]], "relaxed_in": "r²SCAN", "starting_structure": "a calculated one from the Alexandria database"}, "values": {"band_gap_eV": 7.56, "gap_type": "direct", "valence_top_at": "Γ", "conduction_bottom_at": "Γ", "least_direct_gap_eV": 7.56, "band_gap_with_spin_orbit_eV": 7.56}, "measured": ["Measured on SiO2 (phase not stated): band gap 9.0 eV (300 K).", "Measured on SiO2 (phase not stated): band gap 8.95 eV.", "Measured on SiO2 (phase not stated): band gap 9.0 eV (indirect).", "Measured on SiO2 (P42/mnm): optical gap 8.75 eV (single crystal, 290 K, optical absorption threshold)."], "ground_state": {"method": "r²SCAN", "program": "dft", "energy_above_hull_meV_per_atom": 7, "band_gap_eV": 6.41, "magnetic_order": "none"}, "notes_on_the_results": {"notes": ["Spin–orbit coupling doesn't change the gap in r²SCAN on this structure, and so is taken not to change HSE06's.", "The remaining notes are on the crystal's structure and ground state.", "The crystal lies 7 meV per atom above another structure of this formula, a measured one (COD 9005017) in space group P3_221."], "on_the_method": {"known_error": "In our tests on 19 crystals other than halides to which it gave over 6 eV, HSE06 missed the measured gap, mostly an edge of absorption, by 0.65 eV on average, and was usually too narrow."}}, "run_times": {"this_property": ["HSE06 single point (12 atoms, 32 k-points): 5 s on 16 vCPUs (AMD EPYC).", "r²SCAN+SOC single point with band energies (12 atoms, 48 k-points, with a search for the band edges over many further k-points): 11 s on 16 vCPUs (AMD EPYC).", "Together these used 4.3 vCPU-minutes.", "Of these, the runs added for a study of the band edges with spin–orbit coupling (methods run: r²SCAN+SOC) used 2.9 vCPU-minutes.", "A calculation may also rest on runs that weren't added for it."]}}